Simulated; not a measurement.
{"formula": "TiO2", "space_group": "Pbca", "property": "core-level binding energy in X-ray photoemission", "of": {"line": "O 1s"}, "method": {"name": "HSE06 without the valence electrons' spin–orbit coupling, with a core electron taken out of one atom in a supercell of 96 atoms, and the valence electrons relaxed (ΔSCF)", "program": "dft", "known_error": "In our tests without moments, this calculation in HSE06 missed 25 measured lines of B to Ti by 0.45 eV on average, mostly on the low side."}, "notes": ["The hole leaves the supercell charged. The DFT code adds 0.32 eV for its periodic images, with the electrons' permittivity of 6.2 to 6.8 that it gives in r²SCAN.", "Counted from the valence band's top, an energy tells as much of that top as of the atom's charge, and a spectrum that is counted from the Fermi level would lie higher.", "The sites of O are numbered as the structure lists them, and a value without a site is the mean over its atoms.", "The energies are the calculation's own, with no measured line to set their scale. In the supercell, the DFT code's search for a lower state of the electrons was off. Satellites, vibrations and surfaces are left out.", "The remaining notes are on the crystal's structure and ground state.", "The gap in r²SCAN is typically 20 to 30% too narrow, by our tests."], "values": {"binding_energy_from_the_valence_band_top_eV": 526.35, "binding_energy_from_the_valence_band_top_by_site_eV": {"O1": 526.37, "O2": 526.34}, "counted_from": "the valence band's top"}, "structure": {"cell": {"a": 5.136, "b": 9.188, "c": 5.453}, "sites": [["Ti", "8c", 0.1382, 0.129, 0.0945], ["O", "8c", 0.0354, 0.7303, 0.11], ["O", "8c", 0.1829, 0.5102, 0.3509]], "relaxed_in": "r²SCAN", "starting_structure": "a measured one from the Crystallography Open Database"}, "ground_state": {"method": "r²SCAN", "program": "dft", "energy_above_hull_meV_per_atom": 0, "magnetic_order": "none"}, "notes_on_the_results": {"notes": ["The same calculation in plain r²SCAN gives a mean of 527.69 eV. Part of that difference is the core's own, and alike in all of the element's crystals."]}, "run_times": {"this_property": ["HSE06 single point (24 atoms, 16 k-points): 32 s on 16 vCPUs (AMD EPYC).", "r²SCAN DFPT permittivity and Born charges with their ground state (24 atoms, 72 k-points, 576-point k-mesh for the field's response in a reduced basis): 8.7 min on 16 vCPUs (AMD EPYC).", "pydefect, image-charge correction: 1 s on 4 vCPUs (Intel Xeon).", "HSE06 ΔSCF core-level binding energy from a ground state and a spin-polarised core-hole run, 2 runs (96 atoms, 4 k-points): 14 to 32 min each on 32 vCPUs (AMD EPYC).", "r²SCAN single point (24 atoms, 16 k-points): 4 s on 4 vCPUs (AMD EPYC).", "r²SCAN ΔSCF core-level binding energy from a ground state and a spin-polarised core-hole run, 2 runs (96 atoms, 4 k-points): 47 to 50 s each on 16 vCPUs (AMD EPYC).", "Together these used 27 vCPU-hours."]}}